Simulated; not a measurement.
{"series": "Exchange of NEt2 in Ta(NtBu)(NEt2)3 with a co-reactant, in the gas", "what_changes": "the co-reactant", "about": "These values are gathered from the members' own records, and the series may have further members that aren't given here. A pair of members is compared in the methods that have both. The methods disagree on it if two put it in opposite orders, each by more than any stated margin, and it's otherwise too close to tell if one is within that margin. Signs are counted likewise. A percentage is null where the mean size is within the margin. Agreement between methods doesn't show that they're right.", "quantities": [{"quantity": "the reaction's enthalpy at 298 K, in kJ/mol", "methods_and_checks": ["Single points, in Gaussian bases, on PBE0-D3(BJ) structures, with shared vibrational and spin–orbit terms. CCSD(T) is in a triple-zeta basis, with MP2's correction to quadruple zeta. A member may never have been made. The check that follows covers only the members that are marked as within it. On 30 measured exchange enthalpies (nearly all the mean, per ligand, of replacing all of a centre's halides, methyls or hydrides with HF or water), ωB97M-V is off by a mean of 5 kJ/mol (11%), and passes the marks that were set beforehand."], "members": [{"member": "H2, which leaves H on the centre and gives H–NEt2", "ωB97M-V": 76.7, "PBE0-D3(BJ)": 76.4, "r²SCAN-D4": 81.2, "ωB97M(2)": 81.1}, {"member": "SiH4, which leaves H on the centre and gives SiH3–NEt2", "ωB97M-V": 49.7, "PBE0-D3(BJ)": 53.4, "r²SCAN-D4": 54.3, "ωB97M(2)": 54.6}, {"member": "HF, which leaves F on the centre and gives H–NEt2", "ωB97M-V": -93.0, "PBE0-D3(BJ)": -90.0, "r²SCAN-D4": -101.5, "ωB97M(2)": -87.5}, {"member": "NH3, which leaves NH2 on the centre and gives H–NEt2", "ωB97M-V": 5.9, "PBE0-D3(BJ)": 6.0, "r²SCAN-D4": 3.4, "ωB97M(2)": 10.2}, {"member": "H2O, which leaves OH on the centre and gives H–NEt2", "ωB97M-V": -50.4, "PBE0-D3(BJ)": -47.3, "r²SCAN-D4": -55.3, "ωB97M(2)": -45.7}], "agreement": {"margin": 4.0, "all methods": {"on_each_member's_sign": {"agree": 4, "disagree": 0, "too_close_to_tell": 1}, "on_each_pair's_order": {"agree": 10, "disagree": 0}}, "PBE0-D3(BJ) against ωB97M-V": {"on_each_member's_sign": {"agree": 5, "disagree": 0}, "on_each_pair's_order": {"agree": 10, "disagree": 0}, "mean_difference": 1.92, "mean_absolute_difference_as_percent_of_the_mean_size": 3.7, "mean_absolute_difference_in_changes_between_members_as_percent_of_their_mean_size": 2.5}, "r²SCAN-D4 against ωB97M-V": {"on_each_member's_sign": {"agree": 4, "disagree": 0, "too_close_to_tell": 1}, "on_each_pair's_order": {"agree": 10, "disagree": 0}, "mean_difference": -1.36, "mean_absolute_difference_as_percent_of_the_mean_size": 9.1, "mean_absolute_difference_in_changes_between_members_as_percent_of_their_mean_size": 8.1}, "ωB97M(2) against ωB97M-V": {"on_each_member's_sign": {"agree": 5, "disagree": 0}, "on_each_pair's_order": {"agree": 10, "disagree": 0}, "mean_difference": 4.76, "mean_absolute_difference_as_percent_of_the_mean_size": 8.6, "mean_absolute_difference_in_changes_between_members_as_percent_of_their_mean_size": 0.7}}}, {"quantity": "the saddle point's enthalpy over the separate reactants at 298 K, in kJ/mol", "methods_and_checks": ["Single points, in Gaussian bases, on PBE0-D3(BJ) structures, with shared vibrational and spin–orbit terms. CCSD(T) is in a triple-zeta basis, with MP2's correction to quadruple zeta. A member may never have been made. The check that follows covers only the members that are marked as within it. A check on 9 measured activation energies (of β-hydride elimination from alkyls of B, Al and Ga, and of the decay of SiH4, Si2H6 and GeH4) missed its marks, as only 5 gave a saddle in PBE0. With ωB97M-V added for such saddles, 9 of the same cases give one, and ωB97M-V is off by a mean of 10 kJ/mol (6.3%), and most on Si2H6, whose saddle lies under its products. Its changes between like molecules are 83% off, and too few are clear for a verdict. Any complex of the two reactants isn't calculated here. Where a Lewis acid meets a base such as NH3 or H2O, the barrier from their complex can be higher by 100 kJ/mol or more."], "members": [{"member": "H2, which leaves H on the centre and gives H–NEt2", "ωB97M-V": 110.8, "PBE0-D3(BJ)": 98.3, "r²SCAN-D4": 100.0, "ωB97M(2)": 107.4}, {"member": "SiH4, which leaves H on the centre and gives SiH3–NEt2", "note": "PBE0-D3(BJ) gave no saddle here that could be followed down to both sides, so for this barrier the structures and vibrations of the saddle and the reactants are ωB97M-V's.", "ωB97M-V": 54.8, "PBE0-D3(BJ)": 47.8, "r²SCAN-D4": 54.8, "ωB97M(2)": 53.9}, {"member": "HF, which leaves F on the centre and gives H–NEt2", "note": "The saddle lies below the separate reactants, which first bind to each other.", "ωB97M-V": -33.3, "PBE0-D3(BJ)": -34.0, "r²SCAN-D4": -44.7, "ωB97M(2)": -32.9}, {"member": "NH3, which leaves NH2 on the centre and gives H–NEt2", "ωB97M-V": 32.3, "PBE0-D3(BJ)": 27.8, "r²SCAN-D4": 25.6, "ωB97M(2)": 31.7}, {"member": "H2O, which leaves OH on the centre and gives H–NEt2", "note": "The saddle lies below the separate reactants, which first bind to each other.", "ωB97M-V": -7.6, "PBE0-D3(BJ)": -10.4, "r²SCAN-D4": -17.4, "ωB97M(2)": -7.6}], "agreement": {"margin": 4.0, "all methods": {"on_each_member's_sign": {"agree": 5, "disagree": 0}, "on_each_pair's_order": {"agree": 10, "disagree": 0}}, "PBE0-D3(BJ) against ωB97M-V": {"on_each_member's_sign": {"agree": 5, "disagree": 0}, "on_each_pair's_order": {"agree": 10, "disagree": 0}, "mean_difference": -5.5, "mean_absolute_difference_as_percent_of_the_mean_size": 11.5, "mean_absolute_difference_in_changes_between_members_as_percent_of_their_mean_size": 7.9}, "r²SCAN-D4 against ωB97M-V": {"on_each_member's_sign": {"agree": 5, "disagree": 0}, "on_each_pair's_order": {"agree": 10, "disagree": 0}, "mean_difference": -7.74, "mean_absolute_difference_as_percent_of_the_mean_size": 16.2, "mean_absolute_difference_in_changes_between_members_as_percent_of_their_mean_size": 7.7}, "ωB97M(2) against ωB97M-V": {"on_each_member's_sign": {"agree": 5, "disagree": 0}, "on_each_pair's_order": {"agree": 10, "disagree": 0}, "mean_difference": -0.9, "mean_absolute_difference_as_percent_of_the_mean_size": 2.2, "mean_absolute_difference_in_changes_between_members_as_percent_of_their_mean_size": 2.4}}}]}